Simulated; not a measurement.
{"formula": "MgCdS2", "space_group": "P3m1", "property": "piezoelectric response", "method": {"name": "r²SCAN, from the Berry phases and stresses of strained cells, the Born charges and the vibrations at Γ, at 0 K", "program": "dft", "known_error": "In our tests of r²SCAN on three crystals like wurtzite, d₃₃ was 2 to 20% from the measured one, and a soft crystal's coefficients, or those whose electrons' and atoms' parts largely cancel, can be much further off."}, "notes": ["The coefficients are the independent ones of one domain, in Voigt's notation, with x along a and y in the plane of a and b. e is for a held strain, and d for a free crystal. Both change sign in the inverted crystal.", "The remaining notes are on the crystal's structure and ground state.", "The gap in r²SCAN is typically 20 to 30% too narrow, by our tests."], "values": {"largest_longitudinal_e_C_per_m2": 0.49, "largest_longitudinal_d_pC_per_N": 9.7, "largest_shear_d_pC_per_N": 14.4, "size_of_hydrostatic_d_pC_per_N": 0.0, "largest_longitudinal_g_mV_m_per_N": 129, "largest_thickness_coupling_k2_percent": 3.6, "largest_shear_thickness_coupling_k2_percent": 6.6, "largest_clamped_film_e31f_C_per_m2": 0.47, "largest_harvesting_figure_GPa": 3.1, "e_C_per_m2": {"e15": 0.19, "e22": -0.05, "e31": 0.24, "e33": -0.49}, "d_pC_per_N": {"d15": 11.5, "d22": -1.3, "d31": 4.9, "d33": -9.7}, "elastic_constants_GPa": {"C11": 86.1, "C12": 50.3, "C13": 43.3, "C33": 93.6, "C44": 16.5, "C14": -0.1}}, "structure": {"cell": {"a": 4.093, "c": 6.627}, "sites": [["Mg", "1a", 0, 0, 0], ["Cd", "1b", "1/3", "2/3", 0.4938], ["S", "1a", 0, 0, 0.6296], ["S", "1b", "1/3", "2/3", 0.1094]], "relaxed_in": "r²SCAN", "starting_structure": "a calculated one from the Open Quantum Materials Database"}, "ground_state": {"method": "r²SCAN", "program": "dft", "energy_above_hull_meV_per_atom": 16, "magnetic_order": "none"}, "notes_on_the_results": {"notes": ["The longitudinal e is largest in size along c, at −0.49 C/m². Of that, +0.52 comes from the electrons with the atoms held, and −1.01 from the atoms' shifts.", "A plate's most nearly longitudinal thickness vibration has a coupling k² of up to 3.6%, with the plate's normal along c. Along it, the static permittivity with the cell held is 7.7, and the stiffness against stretching is 94 GPa. A shear thickness vibration's k² is up to 6.6%, with the normal along (x, y, z) = (0.00, −0.54, 0.84). Its motion is along (x, y, z) = (0.00, 0.88, 0.48), with an e of 0.32 C/m² in size and a stiffness at zero field of 21.9 GPa. The static permittivity along that normal is 7.6.", "In a film that its substrate holds in the plane, the transverse coefficient e₃₁,f, which is the charge on its faces for a stretch in the plane, is up to 0.47 C/m² in size, with the film's normal along c. With that normal, e₃₁,f is +0.47 C/m² for any stretch in the plane. Of the +0.47, −0.51 comes from the electrons with the atoms held, and +0.98 from the atoms' shifts. The harvesting figure e₃₁,f²/ε is up to 3.1 GPa, with the normal along c, where the film's relative permittivity is 8.0.", "In size, the largest longitudinal d is 9.7 pC/N, along c. The largest voltage coefficient g of a plate with electrodes on its faces, which is d over the free crystal's permittivity, both along its normal, is 129 mV m/N, along c. The largest shear coefficient of any cut is 14.4 pC/N in size, with the field along (x, y, z) = (0.00, −0.52, 0.85), and the shear in a plane that contains the field. The hydrostatic coefficient, which is the polarisation that an equal pressure on all sides gives, is 0.0 pC/N in size. For a field along the polar axis, in whichever sense gives the larger result, the least of the three principal strain coefficients is −4.9 pC/N."]}, "run_times": {"this_property": ["r²SCAN DFPT Γ-point phonons, permittivity and Born charges with their ground state (4 atoms, 196 k-points, further k-points of its own for the field's response): 1.9 min on 4 vCPUs (Intel Xeon).", "r²SCAN single point with Berry-phase polarisation, 5 runs (4 atoms, 144 k-points): 11 to 16 s each on 4 vCPUs (Intel Xeon), summing to 74 s.", "Together these used 13 vCPU-minutes."]}}